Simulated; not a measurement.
{"formula": "Sc5Ge2Te2", "space_group": "Cmce", "property": "surface energy and work function", "of": {"face": "(1 1 0)", "termination": "half a plane of Sc, with Sc at 0.24 Å and Ge at 0.93 Å beneath it as cut"}, "method": {"name": "r²SCAN on a slab", "program": "dft", "known_error": "In our r²SCAN tests on four faces of Fe and Ni, work functions were 0.25 to 1.0 eV too low, and Fe's mean surface energy matched measurement; other magnets' are untested."}, "notes": ["The slab was started in the crystal's magnetic order, and no other was tried at the face.", "The surface stress is rough: in our test on one face of a metal, it went from 0.8 to 1.9 N/m with the mesh and the thickness.", "The moments are sizes, for each element's outermost atoms, however deep those lie. Each is within a sphere whose radius is about 0.4 of its atom's shortest bond, so a change in that bond at the face changes the value by that alone.", "The cut leaves half of one plane on each side, and a face that ends in a whole plane can have very different values.", "The slab is bare and stoichiometric. A learned potential (PET-OMat) chose its cut and starting positions, from which r²SCAN relaxed it. A reconstruction may have been missed, and no other thickness was tried.", "The values leave out spin–orbit coupling."], "caution": "The crystal's structure or ground state is in some doubt; see the notes after the results.", "structure": {"cell": {"a": 14.33, "b": 7.437, "c": 7.418}, "sites": [["Sc", "4a", 0, 0, 0], ["Sc", "16g", 0.123, 0.1594, 0.3377], ["Ge", "8f", 0, 0.1407, 0.6386], ["Te", "8d", 0.2052, 0, 0]], "relaxed_in": "r²SCAN", "starting_structure": "a calculated one from the Alexandria database", "slab": {"atoms": 72, "thickness_A": 13.2, "surface_cell": {"a": 8.07, "b": 14.84, "gamma": 90.0}}}, "values": {"surface_energy_J_per_m2": 1.04, "work_function_eV": 3.03, "tensile_surface_stress_averaged_over_directions_N_per_m": 0.6, "outer_atoms_move_out_from_slab_middle_A": {"Sc": -0.18}, "moment_within_spheres_of_topmost_atoms_μB": {"Sc": 0.58}, "their_moment_within_spheres_in_the_crystal_μB": {"Sc": 0.38}}, "ground_state": {"method": "r²SCAN", "program": "dft", "energy_above_hull_meV_per_atom": 30, "magnetic_order": "ferromagnetic", "kind_of_order_is_decided_in_this_method": false}, "notes_on_the_results": {"notes": ["The cut breaks 11.7 Sc–Te (2.94 to 3.04 Å), 10.0 Sc–Ge (2.85 to 2.88 Å) and 10.0 Sc–Sc (3.28 to 3.38 Å) bonds per nm², for the two new faces together.", "Another cut of this face gives 1.05 J/m², as the mean of its two sides.", "The remaining notes are on the crystal's structure and ground state.", "The magnetic order is undecided, since the lowest states are too close to rank with confidence. DFT often gives a metal weak moments that the real one lacks, so this one's may not be real."]}, "run_times": {"this_property": ["The learned potential PET-OMat, first guess at the structure, which DFT may not use (18 atoms): 7 s on 4 vCPUs (AMD EPYC).", "The learned potential PET-OMat, screening and relaxations of candidate slabs, 3 runs (at most 96 atoms): from 44 s (1 face) to 3.2 min (14 faces) on 16 vCPUs, summing to 5.2 min.", "r²SCAN relaxation in a fixed cell, 5 runs (spin-polarised, cell with vacuum): from 75 s (36 atoms, 25 k-points, 4 steps) to 7.8 min (72 atoms, 15 k-points, 5 steps) on 16 vCPUs (AMD EPYC), summing to 19 min.", "r²SCAN single point, 10 runs (spin-polarised): from 84 s (18 atoms, 576 k-points) to 9.0 min (72 atoms, 28 k-points, cell with vacuum) on 16 vCPUs, summing to 39 min.", "Together these used 17 vCPU-hours.", "These runs were for 5 cuts of its faces together."]}}